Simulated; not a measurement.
{"material": "amorphous SiO₂/largely crystalline HfO₂ with an oxide layer of 75% Lu and 25% La", "family": "dipole layers between amorphous silica and largely crystalline hafnia", "design": {"dopant": "La", "codopant": "Lu", "share": 75}, "added_cations_1e14_per_cm2": {"La": 1.81, "Lu": 5.44}, "method": "Learned potentials made this structure. NEP89 quenched the two films, and PET-MAD relaxed them, and then, with every mass set to 25 u, melted the middle of the stack at 5000 K, held it at 3200 K for 4.5 ps, cooled it to 1400 K in 9 ps and then to 100 K, and relaxed it. r²SCAN at 500 eV (PAW, Γ point, dipole correction) then relaxed it for up to 12 steps, towards 0.12 eV/Å. Atoms tagged 0 stayed where the potentials put them, and those tagged 2 moved as one body. The undoped stacks' and crystalline oxides' values were calculated beforehand in the DFT code, with the same PAW files. A threshold shift is the vacuum step of a blank, which is the same stack with a layer of HfO₂, less this stack's.", "check_against_measurements": "This method missed its check: for six elements, differences between mean shifts were 0.32 V off, where 0.25 was allowed and predicting no change gives 0.44. That supports a large change's direction, and not its size. The other quantities are unchecked. No measured shift was compared for Lu.", "limits": "There is no silicon channel, gate metal or fixed charge, and the layer was put at the interface by hand. The potentials have no explicit long-range electrostatics. PET-MAD's energies favour large dipoles more than r²SCAN's do, so it probably exaggerates differences between layers. The slab's free faces can set its gap. The melt's height is fixed by an assumed volume for each oxide, which the added thickness mostly repeats.", "note": "This is one small glass. Its step scatters from glass to glass by 0.6 to 1.2 V, depending on the layer, so only the mean of many is a prediction. A state's shares are as the DFT code divides it among the atoms, and another division would give other shares.", "zero_of_the_shifts": "The blank only adds HfO₂ to HfO₂, which should shift nothing, yet its vacuum step lies 0.26 ± 0.05 V from that of the stack with no layer, for an unknown cause. So the zero of these shifts is unsure by about that much, and those from the blank were mostly more negative than the measured ones.", "threshold_shift_of_all_cells_V": {"mean": -0.294, "standard_error": 0.073, "cells": 128, "mean_from_the_stack_with_no_layer": -0.029}, "r2SCAN": {"vacuum_step_hafnia_less_silica_eV": -1.539, "slab_gap_eV": 3.753, "highest_filled_state_shares": {"Si": 0.0, "O": 0.89, "Hf": 0.01, "La": 0.02, "Lu": 0.08}, "lowest_empty_state_shares": {"Si": 0.0, "O": 0.39, "Hf": 0.61, "La": 0.0, "Lu": 0.0}, "threshold_shift_V": -0.483, "largest_force_left_eV_per_angstrom": 0.059, "dopants": {"La": {"effective_coordination_number": 3.9, "oxygen_bond_angstrom": 2.354, "share_of_its_oxygens_on_Si": 0.91, "share_of_its_oxygens_on_Hf": 0.0}, "Lu": {"effective_coordination_number": 5.34, "oxygen_bond_angstrom": 2.198, "share_of_its_oxygens_on_Si": 0.65, "share_of_its_oxygens_on_Hf": 0.43}}, "Si_O_Si_bridges": 38, "oxygens_on_one_Si": 21, "O_O_bonds": 0}, "structure_from_the_learned_potentials": {"cell_angstrom": [10.5, 10.5, 29.0], "elements": "Si O Si O Si O Si Si O O O Si O Si O O O Si O O O O Si O Si O O O O Si O O O O O O Si Si Si Si Si O O O O O Si O O O O O O O O O Si O O O Si Si O O O Si O Si O O Si Si O O Hf Hf O O Hf O Hf O O O O Hf Hf O Hf O Hf O O Hf O O O O O Hf O Hf O O O O Hf O O O O Hf O O Hf O O Hf Hf O O Hf O Hf Hf O Hf O O O Hf O O O Hf O O O O O O Hf Hf O O O O La O O O Lu Lu O Lu Lu O O O Lu O Lu La O", "tags": "01010000111111011111110110011001001011101000011110000010000101001101001012122112212112211222111221112121111122121111221112221212122122122212122211111111111111111111", "positions_angstrom": [[3.743, 9.258, 7.204], [7.414, 4.069, 12.959], [0.996, 9.025, 6.363], [1.734, 3.715, 13.547], [5.669, 6.847, 7.371], [3.729, 0.395, 7.418], [1.188, 6.043, 6.044], [9.689, 3.949, 5.812], [1.386, 8.094, 10.46], [3.4, 8.731, 12.104], [0.926, 2.195, 10.982], [8.729, 1.223, 9.26], [3.418, 6.339, 10.758], [4.638, 2.437, 10.114], [6.398, 7.084, 8.796], [6.341, 8.124, 16.849], [9.154, 9.197, 12.463], [6.582, 4.332, 11.606], [0.203, 4.562, 9.862], [8.81, 10.38, 10.131], [5.999, 3.082, 10.72], [6.644, 9.884, 11.639], [3.985, 4.706, 6.165], [4.618, 8.232, 14.89], [2.605, 3.121, 16.72], [5.349, 4.508, 5.239], [6.988, 3.467, 7.073], [8.969, 2.536, 10.195], [2.518, 1.27, 12.758], [10.188, 5.199, 8.478], [9.614, 4.097, 7.44], [2.516, 2.098, 15.441], [8.946, 6.193, 8.762], [3.477, 3.138, 6.403], [3.216, 3.081, 10.704], [4.702, 2.614, 8.485], [6.634, 2.218, 15.301], [6.196, 8.107, 15.218], [1.694, 2.143, 13.968], [4.295, 1.884, 7.101], [10.266, 3.294, 10.86], [2.595, 9.152, 6.055], [4.532, 5.652, 7.415], [8.241, 4.316, 5.107], [0.747, 9.041, 7.974], [4.173, 0.988, 10.761], [2.612, 7.493, 11.481], [8.123, 7.878, 10.566], [1.728, 6.576, 12.599], [8.18, 1.117, 6.069], [0.695, 7.567, 5.696], [9.844, 1.242, 8.078], [0.072, 10.287, 5.875], [0.232, 5.026, 5.226], [1.929, 0.133, 10.028], [2.716, 5.594, 5.64], [6.854, 4.629, 5.921], [5.634, 1.477, 6.288], [7.288, 1.22, 8.479], [5.299, 4.999, 12.312], [9.772, 1.103, 6.427], [8.105, 9.422, 11.243], [5.046, 8.304, 6.868], [3.22, 8.6, 8.598], [7.406, 5.385, 10.658], [7.655, 6.626, 9.645], [6.85, 6.189, 6.431], [1.8, 9.177, 9.281], [0.929, 5.877, 7.655], [10.278, 2.436, 5.628], [2.419, 1.436, 11.045], [7.044, 1.832, 6.983], [4.532, 9.943, 18.384], [3.046, 3.004, 21.88], [5.453, 1.353, 18.438], [1.797, 6.495, 23.467], [5.9, 4.75, 23.891], [7.073, 0.886, 19.452], [2.823, 9.907, 19.604], [0.65, 4.746, 23.893], [1.798, 2.998, 23.467], [4.205, 1.414, 20.119], [8.295, 2.997, 21.881], [9.529, 1.235, 20.27], [1.574, 2.636, 17.889], [9.709, 8.246, 22.363], [7.047, 2.998, 23.467], [4.026, 6.596, 18.233], [2.705, 3.016, 19.765], [0.653, 8.246, 23.887], [4.46, 8.25, 22.362], [5.574, 9.999, 22.077], [4.221, 4.67, 20.123], [5.299, 4.783, 18.305], [9.924, 4.693, 15.483], [0.652, 1.248, 23.89], [8.294, 6.501, 21.88], [4.143, 8.222, 20.266], [9.336, 2.515, 18.08], [5.758, 4.731, 14.402], [3.093, 4.751, 23.839], [8.476, 6.617, 19.65], [0.323, 6.494, 22.077], [1.683, 1.19, 20.006], [7.095, 8.436, 19.716], [2.405, 4.659, 16.376], [5.498, 8.085, 18.648], [9.556, 8.232, 20.315], [0.325, 2.998, 22.076], [3.044, 9.997, 21.879], [6.86, 6.628, 14.777], [9.71, 4.746, 22.364], [1.714, 8.079, 19.313], [6.46, 3.242, 18.823], [8.428, 9.922, 19.815], [9.921, 6.739, 14.011], [8.344, 1.251, 23.838], [1.796, 9.996, 23.464], [0.42, 8.432, 17.429], [1.686, 4.75, 19.779], [6.64, 6.138, 18.876], [9.71, 1.248, 22.363], [5.902, 1.248, 23.892], [7.046, 6.499, 23.466], [8.283, 2.876, 19.636], [3.094, 8.248, 23.837], [2.711, 6.423, 19.838], [3.094, 1.25, 23.832], [3.94, 2.994, 17.841], [8.341, 4.749, 23.835], [4.46, 4.749, 22.364], [9.051, 4.73, 20.127], [8.345, 8.249, 23.839], [8.294, 10.0, 21.881], [0.272, 1.178, 18.515], [5.573, 2.998, 22.078], [3.044, 6.498, 21.88], [5.902, 8.251, 23.89], [9.487, 6.943, 17.93], [0.321, 9.997, 22.077], [7.87, 1.442, 14.55], [4.462, 1.248, 22.361], [7.048, 9.998, 23.468], [5.573, 6.5, 22.076], [5.218, 5.146, 16.386], [5.371, 2.67, 14.35], [3.793, 5.469, 14.226], [9.954, 6.709, 11.925], [0.173, 1.592, 14.176], [1.628, 10.154, 17.893], [9.909, 4.089, 12.204], [8.958, 10.072, 14.399], [3.186, 4.824, 12.184], [9.595, 10.022, 18.212], [3.632, 6.637, 16.005], [1.179, 5.54, 14.718], [6.957, 9.308, 14.481], [7.301, 3.704, 15.564], [9.681, 8.716, 15.863], [9.128, 3.275, 14.15], [1.575, 7.262, 16.245], [8.835, 6.523, 15.797], [4.847, 10.146, 12.949], [6.087, 1.376, 16.566]]}, "structure_after_r2SCAN": {"cell_angstrom": [10.5, 10.5, 29.0], "elements": "Si O Si O Si O Si Si O O O Si O Si O O O Si O O O O Si O Si O O O O Si O O O O O O Si Si Si Si Si O O O O O Si O O O O O O O O O Si O O O Si Si O O O Si O Si O O Si Si O O Hf Hf O O Hf O Hf O O O O Hf Hf O Hf O Hf O O Hf O O O O O Hf O Hf O O O O Hf O O O O Hf O O Hf O O Hf Hf O O Hf O Hf Hf O Hf O O O Hf O O O Hf O O O O O O Hf Hf O O O O La O O O Lu Lu O Lu Lu O O O Lu O Lu La O", "tags": "01010000111111011111110110011001001011101000011110000010000101001101001012122112212112211222111221112121111122121111221112221212122122122212122211111111111111111111", "positions_angstrom": [[3.743, 9.258, 7.204], [7.455, 3.849, 12.834], [0.996, 9.025, 6.363], [1.787, 3.485, 13.418], [5.669, 6.847, 7.371], [3.729, 0.395, 7.418], [1.188, 6.043, 6.044], [9.689, 3.949, 5.812], [1.392, 7.972, 10.395], [3.428, 8.6, 11.989], [0.993, 2.144, 10.896], [8.729, 1.161, 9.248], [3.448, 6.217, 10.627], [4.692, 2.269, 10.078], [6.398, 7.084, 8.796], [6.36, 7.769, 16.637], [9.26, 9.095, 12.328], [6.64, 4.124, 11.479], [0.197, 4.522, 9.847], [8.819, 10.255, 10.016], [6.094, 2.831, 10.651], [6.72, 9.859, 11.604], [3.985, 4.706, 6.165], [4.664, 8.001, 14.675], [2.629, 2.841, 16.541], [5.349, 4.508, 5.239], [6.988, 3.467, 7.073], [8.993, 2.439, 10.226], [2.541, 1.05, 12.645], [10.188, 5.199, 8.478], [9.614, 4.097, 7.44], [2.563, 1.81, 15.276], [8.946, 6.193, 8.762], [3.477, 3.138, 6.403], [3.289, 2.921, 10.685], [4.702, 2.614, 8.485], [6.646, 1.918, 15.108], [6.233, 7.82, 14.999], [1.723, 1.919, 13.83], [4.295, 1.884, 7.101], [10.312, 3.212, 10.826], [2.595, 9.152, 6.055], [4.532, 5.652, 7.415], [8.241, 4.316, 5.107], [0.747, 9.041, 7.974], [4.194, 0.81, 10.637], [2.646, 7.359, 11.377], [8.063, 7.756, 10.607], [1.778, 6.43, 12.494], [8.18, 1.117, 6.069], [0.695, 7.567, 5.696], [9.844, 1.242, 8.078], [0.072, 10.287, 5.875], [0.232, 5.026, 5.226], [1.891, 0.048, 10.001], [2.716, 5.594, 5.64], [6.854, 4.629, 5.921], [5.634, 1.477, 6.288], [7.288, 1.22, 8.479], [5.332, 4.772, 12.148], [9.772, 1.103, 6.427], [8.143, 9.331, 11.173], [5.046, 8.304, 6.868], [3.22, 8.6, 8.598], [7.404, 5.218, 10.531], [7.625, 6.544, 9.633], [6.85, 6.189, 6.431], [1.791, 9.108, 9.266], [0.929, 5.877, 7.655], [10.278, 2.436, 5.628], [2.455, 1.31, 10.968], [7.044, 1.832, 6.983], [4.569, 9.586, 18.157], [3.047, 2.642, 21.642], [5.479, 1.003, 18.21], [1.798, 6.134, 23.228], [5.901, 4.388, 23.652], [7.104, 0.522, 19.195], [2.865, 9.579, 19.369], [0.652, 4.384, 23.654], [1.799, 2.636, 23.228], [4.217, 1.044, 19.886], [8.296, 2.635, 21.642], [9.553, 0.889, 20.034], [1.589, 2.328, 17.692], [9.71, 7.884, 22.124], [7.048, 2.636, 23.228], [4.067, 6.255, 18.027], [2.722, 2.675, 19.544], [0.654, 7.884, 23.648], [4.461, 7.888, 22.124], [5.575, 9.638, 21.838], [4.238, 4.328, 19.906], [5.33, 4.439, 18.093], [9.918, 4.469, 15.353], [0.654, 0.886, 23.651], [8.295, 6.139, 21.641], [4.166, 7.87, 20.041], [9.347, 2.152, 17.83], [5.778, 4.441, 14.223], [3.094, 4.39, 23.6], [8.513, 6.258, 19.413], [0.324, 6.132, 21.838], [1.698, 0.848, 19.794], [7.137, 8.074, 19.49], [2.432, 4.378, 16.21], [5.536, 7.736, 18.44], [9.586, 7.879, 20.084], [0.326, 2.636, 21.838], [3.045, 9.635, 21.64], [6.85, 6.334, 14.543], [9.711, 4.384, 22.125], [1.743, 7.744, 19.103], [6.473, 2.884, 18.611], [8.457, 9.569, 19.58], [9.938, 6.526, 13.863], [8.345, 0.89, 23.6], [1.797, 9.634, 23.225], [0.469, 8.105, 17.238], [1.707, 4.407, 19.572], [6.685, 5.781, 18.645], [9.711, 0.887, 22.124], [5.903, 0.886, 23.653], [7.047, 6.137, 23.227], [8.304, 2.519, 19.387], [3.096, 7.886, 23.598], [2.733, 6.077, 19.602], [3.095, 0.888, 23.593], [3.963, 2.669, 17.634], [8.342, 4.387, 23.596], [4.461, 4.388, 22.125], [9.077, 4.366, 19.895], [8.346, 7.887, 23.6], [8.295, 9.638, 21.642], [0.304, 0.842, 18.294], [5.575, 2.637, 21.839], [3.046, 6.137, 21.641], [5.904, 7.889, 23.651], [9.524, 6.615, 17.715], [0.322, 9.635, 21.838], [7.903, 1.176, 14.373], [4.463, 0.886, 22.122], [7.049, 9.637, 23.229], [5.574, 6.138, 21.837], [5.243, 4.832, 16.192], [5.405, 2.35, 14.126], [3.835, 5.218, 14.059], [10.006, 6.607, 11.785], [0.2, 1.375, 14.055], [1.681, 9.834, 17.671], [9.975, 3.986, 12.185], [9.043, 9.851, 14.279], [3.213, 4.681, 12.041], [9.638, 9.688, 18.0], [3.693, 6.372, 15.807], [1.171, 5.296, 14.552], [7.063, 9.009, 14.331], [7.295, 3.395, 15.421], [9.746, 8.432, 15.696], [9.143, 3.038, 14.034], [1.642, 6.981, 16.05], [8.821, 6.283, 15.606], [4.886, 9.987, 12.882], [6.084, 1.029, 16.335]]}, "run_times": ["melt and quench of 2 cells with the learned potential PET-MAD, 64 runs (164 atoms): 2,063 to 4,478 s each on 4 vCPUs (AMD EPYC, Intel Xeon).", "r²SCAN relaxation, 128 runs (164 atoms): 134 to 1,118 s each on 16 vCPUs (AMD EPYC, Intel Xeon).", "HSE06 single point, 4 runs (164 atoms): 460 to 933 s each on 16 vCPUs (AMD EPYC, Intel Xeon)."]}